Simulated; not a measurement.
{"formula": "K2Cu2MnCl6", "space_group": "C2/m", "property": "refractive index and optical absorption", "method": {"name": "r²SCAN+U+rVV10 by independent particles, moved to HSE06's gap, without excitons, local fields, phonons or spin–orbit coupling", "program": "dft", "known_error": "We have no test on magnets, and in our tests on 54 other crystals with direct gaps over 1.2 eV, it missed the refractive index measured below the gap by 3% on average."}, "notes": ["In a magnet one shift for all transitions is crude, and those within an ion's own shell, which colour many such crystals, are missing.", "The onsets share the error of HSE06's gap. In our tests on 44 magnetic insulators of 3d metals, HSE06 missed the measured gap, mostly an edge of absorption, by 0.7 eV on average, and was usually too wide.", "The remaining notes are on the crystal's structure and ground state.", "r²SCAN binds monovalent Cu in halides too weakly against divalent Cu and the metal, by 0.3 to 0.5 eV for each Cu atom in our tests against measurement. So it makes the real CuCl, CuBr and CuI unstable, and halides with less Cu too stable.", "In our tests on five chlorides and bromides, the gap in r²SCAN with a U was up to 1.5 eV too narrow.", "r²SCAN+U+rVV10 can choose the wrong magnetic order, or give one to a crystal that really has none."], "values": {"refractive_index_at_long_wavelengths": 1.78, "electronic_permittivity": 3.16, "refractive_index_at_589_nm": 1.82, "refractive_index_at_589_nm_by_polarisation": {"at 11° from c": 1.79, "along b": 1.82, "at 20° from a": 1.84}, "birefringence_at_long_wavelengths": 0.046, "birefringence_at_589_nm": 0.047, "abbe_number": 26, "onset_of_direct_absorption_at_1_per_μm_eV": 3.88, "onset_above_band_gap_eV": 0.25, "onset_of_direct_absorption_at_10_per_μm_eV": 4.45, "direct_absorption_at_589_nm_per_μm": 0, "efficiency_of_an_ideal_solar_cell_0.5_μm_thick_by_direct_absorption_percent": 0.2}, "structure": {"cell": {"a": 12.369, "b": 7.076, "c": 7.114, "beta": 121.31}, "sites": [["K", "4i", 0.2341, 0, 0.7043], ["Cu", "4i", 0.4438, 0, 0.2867], ["Mn", "2a", 0, 0, 0], ["Cl", "4i", 0.2364, 0, 0.1413], ["Cl", "8j", 0.0501, 0.2427, 0.2943]], "relaxed_in": "r²SCAN+U+rVV10 (U = 1.7 eV on Mn)", "starting_structure": "a calculated one from the Alexandria database"}, "ground_state": {"method": "r²SCAN+U+rVV10", "program": "dft", "energy_above_hull_meV_per_atom": 50, "magnetic_order": "antiferromagnetic"}, "notes_on_the_results": {"notes": ["Every transition is moved up by 1.34 eV, which makes the least direct gap 3.63 eV, as in HSE06. That is also its band gap.", "The transition across r²SCAN+U+rVV10's least direct gap is forbidden or nearly so: its Kane energy 2|p|²/m is under 0.01 eV. The first transition at that point whose mean Kane energy is 1 eV or more lies 2.88 eV higher.", "Some polarisation reaches 1 per μm at 3.80 eV, and at 4.19 eV all of them do, a spread of 0.39 eV. The first polarisation lies along b and the last nearly perpendicular to the ab plane, 89° apart.", "Up to 11 eV, the mean ε₂, smoothed by 0.1 eV, has a peak of 1.8 at 5.0 eV."]}, "run_times": {"this_property": ["HSE06 single point with band energies (22 atoms, 18 k-points, bands at 7 k-points, spin-polarised): 79 s on 32 vCPUs (Intel Xeon).", "r²SCAN+U+rVV10 single point with independent-particle optics (22 atoms, 72 k-points, 36-point k-mesh for the optics, 221 bands, k·p interpolation between the k-points, spin-polarised): 2.7 min on 16 vCPUs (Intel Xeon).", "r²SCAN+U+rVV10 single point with independent-particle optics (22 atoms, 72 k-points, 1 k-point for the optics, 48 empty bands, spin-polarised): 86 s on 16 vCPUs (Intel Xeon).", "Together these used 1.8 vCPU-hours."]}}